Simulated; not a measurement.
{"formula": "B4C", "space_group": "R-3m", "property": "the elastic constants, and the bulk, shear and Young's moduli, in a hybrid", "method": {"name": "small strains in a hybrid, starting from the crystal as relaxed in B3LYP", "program": "dft", "run_in": "B3LYP", "as_run": ["The DFT code strained the relaxed crystal in B3LYP. Its stresses are corrected for a coarse k-mesh by runs of r²SCAN."], "in_general": "The crystal is strained slightly along each independent direction, in the hybrid that relaxed it and its own magnetic order. Each cell's atoms are relaxed on a coarse k-mesh, and r²SCAN's change of stress on a fine one corrects for that, except in a magnetic or correlated insulator, or where a strain nearly closes r²SCAN's gap. The moduli are Hill's means at 0 K. The DFT code relaxes the crystal and each strained cell's atoms, and gives the stresses. Our own scripts combine them and fit the constants.", "caveats": ["This is the ideal B₁₂(CCC) structure that was first published. Real boron carbide has mostly B₁₁C icosahedra and C–B–C chains, and a model of that is calculated apart."]}, "notes": ["The DFT code strained the relaxed crystal in B3LYP. Its stresses are corrected for a coarse k-mesh by runs of r²SCAN."], "values": {"bulk_modulus_in_GPa": 229, "shear_modulus_in_GPa": 198, "Young's_modulus_in_GPa": 460}, "structure": {"cell": {"a": 5.643, "c": 12.087}, "sites": [["B", "18h", 0.1079, 0.8921, 0.3862], ["B", "18h", 0.1665, 0.8335, 0.1403], ["C", "3a", 0, 0, 0], ["C", "6c", 0, 0, 0.1092]], "relaxed_in": "B3LYP", "starting_structure": "a calculated one from the Materials Project"}, "notes_on_the_results": {"notes": ["Elastic constants in GPa (atoms relaxed under strains of about 1%, x along a and y in the plane of a and b): C₁₁ = 523, C₁₂ = 97.5, C₁₃ = 67.1, C₃₃ = 552, C₄₄ = 166, C₁₄ = 13.1.", "A polycrystal, by Hill's mean: bulk modulus 229 GPa, shear modulus 198 GPa, Young's modulus 460 GPa, Poisson's ratio 0.17.", "Held at the hybrid's lattice and not its own, and with its atoms relaxed, r²SCAN gives a bulk modulus of 230 GPa and a shear modulus of 188 GPa."]}, "run_times": {"this_calculation": ["r²SCAN relaxation in a fixed cell for the elastic constants (15 atoms, 175 k-points, 4 steps): 8 s on 4 vCPUs (AMD EPYC).", "r²SCAN relaxation in a fixed cell for the elastic constants, 4 runs (15 atoms, 175 k-points): from 11 s to 24 s (both of those: 5 steps) on 16 vCPUs, summing to 59 s.", "B3LYP relaxation in a fixed cell for the elastic constants, 4 runs (15 atoms, 50 k-points, 3 steps): 37 to 70 s each on 16 vCPUs, summing to 3.6 min.", "r²SCAN single point for the elastic constants, 8 runs (15 atoms): from 2 s (50 k-points) to 4 s (175 k-points) on 4 vCPUs (AMD EPYC), summing to 22 s.", "Together these used 75 vCPU-minutes."]}}